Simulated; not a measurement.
{"formula": "KYP4O12", "space_group": "P2_1", "property": "band gap under pressure", "method": {"name": "r²SCAN, from cells of slightly less and more volume with the shape and atoms relaxed, at 0 K", "program": "dft", "known_error": "In our tests of r²SCAN on nine mostly stiff crystals without moments, the gap's dE/d ln V was on average 1.0 eV from the measured one and its dE/dP 7 meV per GPa, though a soft crystal's error per GPa can be many times that."}, "notes": ["The remaining notes are on the crystal's structure and ground state.", "The gap in r²SCAN is typically 20 to 30% too narrow, by our tests."], "structure": {"cell": {"a": 7.238, "b": 8.316, "c": 7.862, "beta": 91.64}, "sites": [["K", "2a", 0.233, -0.0131, 0.2804], ["Y", "2a", 0.2628, 0.3018, 0.7572], ["P", "2a", 0.0635, 0.9264, 0.905], ["P", "2a", 0.115, 0.5541, 0.401], ["P", "2a", 0.4014, 0.719, 0.9029], ["P", "2a", 0.4973, 0.4526, 0.3802], ["O", "2a", 0.0252, 0.709, 0.3532], ["O", "2a", 0.0355, 0.4136, 0.2793], ["O", "2a", 0.0751, 0.3984, 0.9618], ["O", "2a", 0.1103, 0.4977, 0.58], ["O", "2a", 0.18, 0.0725, 0.9281], ["O", "2a", 0.1889, 0.7692, 0.8913], ["O", "2a", 0.3235, 0.5659, 0.3421], ["O", "2a", 0.3337, 0.0548, 0.6151], ["O", "2a", 0.4137, 0.5563, 0.8265], ["O", "2a", 0.4648, 0.352, 0.5334], ["O", "2a", 0.4752, 0.7479, 0.0791], ["O", "2a", 0.4899, 0.3438, 0.2137]], "relaxed_in": "r²SCAN", "starting_structure": "a measured one from the Crystallography Open Database"}, "values": {"gap_slope_with_pressure_meV_per_GPa": 65.4, "gap_slope_with_log_volume_eV": -3.59, "least_direct_gap_slope_with_log_volume_eV": -2.98, "hydrostatic_bulk_modulus_GPa": 54.9}, "ground_state": {"method": "r²SCAN", "program": "dft", "energy_above_hull_meV_per_atom": 0, "band_gap_eV": 6.25, "magnetic_order": "none"}, "notes_on_the_results": {"notes": ["With 2% less and more volume (steps of 0.02 in ln V), and the shape and atoms relaxed, the pressure changes by +1.15 and −1.05 GPa, which is a bulk modulus of 54.9 GPa. Each 1% of volume changes a by 0.36%, b by 0.42% and c by 0.21%, and the angles too.", "The r²SCAN gap changes by +72 meV when squeezed and by −72 meV when stretched, so dE/d ln V is −3.59 eV and dE/dP is 65.4 meV per GPa.", "The least direct gap changes by +61 meV when squeezed and by −58 meV when stretched, so its dE/d ln V is −2.98 eV and its dE/dP is 54.4 meV per GPa."]}, "run_times": {"this_property": ["r²SCAN relaxation in a fixed cell, 7 runs (36 atoms, 90 k-points): from 49 s (4 steps) to 1.8 min (8 steps) on 16 vCPUs (AMD EPYC), summing to 9.2 min.", "r²SCAN single point with band energies, 3 runs (36 atoms, 24 k-points, bands at 37 k-points): 20 to 22 s each on 16 vCPUs (AMD EPYC), summing to 62 s.", "Together these used 2.7 vCPU-hours."]}}